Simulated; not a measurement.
{"formula": "Y7CuS5", "space_group": "Cmcm", "property": "band gap", "method": {"name": "HSE06, without phonons or spin–orbit coupling", "program": "dft", "known_error": "In our tests HSE06 closed several narrow gaps, of up to 0.3 eV, and an optical one of 0.75 eV. A zero can also be false where the real crystal has a lower symmetry."}, "notes": ["The calculation keeps the crystal's symmetry, so it could miss a gap that needs orbitals or charges to order, or atoms to pair."], "structure": {"cell": {"a": 3.887, "b": 12.817, "c": 23.478}, "sites": [["Y", "4c", 0, 0.4629, 0.25], ["Y", "8f", 0, 0.0896, 0.6107], ["Y", "8f", 0, 0.1874, 0.1772], ["Y", "8f", 0, 0.3629, 0.5371], ["Cu", "4c", 0, 0.7964, 0.25], ["S", "4a", 0, 0, 0], ["S", "8f", 0, 0.2755, 0.0705], ["S", "8f", 0, 0.4516, 0.6416]], "relaxed_in": "r²SCAN", "starting_structure": "a calculated one from the Alexandria database"}, "values": {"band_gap_eV": 0.0}, "ground_state": {"method": "r²SCAN", "program": "dft", "energy_above_hull_meV_per_atom": 3, "band_gap_eV": 0.0, "magnetic_order": "none"}, "run_times": {"this_property": ["HSE06 single point with band energies (26 atoms, 20 k-points, bands at 10 k-points): 40 s on 32 vCPUs (AMD EPYC).", "HSE06 single point (26 atoms, 20 k-points): 20 s on 32 vCPUs (AMD EPYC).", "Together these used 32 vCPU-minutes."]}}